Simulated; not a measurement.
{"formula": "Fe2O(BO3)", "space_group": "Pmc2_1", "property": "electric field gradients and quadrupole couplings", "method": {"name": "r²SCAN+U (U = 2.5 eV on Fe)", "program": "dft", "known_error": "In our tests on 74 crystals, none a known magnet or with a U, 83 quadrupole couplings lay typically 10% from the measured ones, but small ones can be far off, and in four salts with nearly degenerate d orbitals Fe's Mössbauer splittings were mostly 1.6 to 3 times too large."}, "notes": ["The gradients are for atoms at rest. Vzz is the tensor's principal value of largest size. A coupling is the size of eQVzz/h, for the isotope's tabulated quadrupole moment Q (Stone, IAEA, INDC(NDS)-0833, 2021). A site's number counts its element's sites in the structure's order.", "The gradients are those of the magnetic state, whose order, uneven filling of the orbitals or slight distortion can give a site a gradient or an asymmetry that the structure's symmetry forbids. Where it makes a site's atoms differ, the largest is given. An NQR line leaves out the hyperfine field of that order, which would split it.", "The remaining notes are on the crystal's structure and ground state.", "In our tests on oxides, the gap in r²SCAN with a U missed measured ones by 0.5 eV on average, and was about as often too wide as too narrow.", "r²SCAN+U can choose the wrong magnetic order, or give one to a crystal that really has none."], "caution": "Some of these results are doubtful; see the notes after them.", "values": {"sites": {"Fe1": {"Vzz_1e21_V_per_m2": -3.2, "asymmetry": 0.14}, "Fe2": {"Vzz_1e21_V_per_m2": 4.97, "asymmetry": 0.65}, "Fe3": {"Vzz_1e21_V_per_m2": 13.8, "asymmetry": 0.32}, "Fe4": {"Vzz_1e21_V_per_m2": 4.08, "asymmetry": 0.92}, "Fe5": {"Vzz_1e21_V_per_m2": 17.1, "asymmetry": 0.19}, "Fe6": {"Vzz_1e21_V_per_m2": 5.28, "asymmetry": 0.87}, "B1": {"Vzz_1e21_V_per_m2": 2.78, "asymmetry": 0.15, "Vzz_axis": "along a", "isotope": "11B", "quadrupole_coupling_size_MHz": 2.73, "highest_NQR_line_MHz": 1.37}, "B2": {"Vzz_1e21_V_per_m2": 2.81, "asymmetry": 0.19, "Vzz_axis": "along a", "isotope": "11B", "quadrupole_coupling_size_MHz": 2.76, "highest_NQR_line_MHz": 1.39}, "B3": {"Vzz_1e21_V_per_m2": 2.79, "asymmetry": 0.18, "Vzz_axis": "along a", "isotope": "11B", "quadrupole_coupling_size_MHz": 2.74, "highest_NQR_line_MHz": 1.38}, "O1": {"Vzz_1e21_V_per_m2": 2.79, "asymmetry": 0.67, "isotope": "17O", "quadrupole_coupling_size_MHz": 1.73, "highest_NQR_line_MHz": 0.483}, "O2": {"Vzz_1e21_V_per_m2": 5.14, "asymmetry": 0.91, "isotope": "17O", "quadrupole_coupling_size_MHz": 3.18, "highest_NQR_line_MHz": 0.855}, "O3": {"Vzz_1e21_V_per_m2": -9.27, "asymmetry": 0.33, "isotope": "17O", "quadrupole_coupling_size_MHz": 5.74, "highest_NQR_line_MHz": 1.69}, "O4": {"Vzz_1e21_V_per_m2": 4.89, "asymmetry": 0.82, "isotope": "17O", "quadrupole_coupling_size_MHz": 3.03, "highest_NQR_line_MHz": 0.825}, "O5": {"Vzz_1e21_V_per_m2": 1.94, "asymmetry": 0.86, "isotope": "17O", "quadrupole_coupling_size_MHz": 1.2, "highest_NQR_line_MHz": 0.325}, "O6": {"Vzz_1e21_V_per_m2": -5.37, "asymmetry": 0.77, "isotope": "17O", "quadrupole_coupling_size_MHz": 3.32, "highest_NQR_line_MHz": 0.913}, "O7": {"Vzz_1e21_V_per_m2": -9.14, "asymmetry": 0.3, "isotope": "17O", "quadrupole_coupling_size_MHz": 5.66, "highest_NQR_line_MHz": 1.67}, "O8": {"Vzz_1e21_V_per_m2": 5.16, "asymmetry": 0.85, "isotope": "17O", "quadrupole_coupling_size_MHz": 3.19, "highest_NQR_line_MHz": 0.864}, "O9": {"Vzz_1e21_V_per_m2": -8.84, "asymmetry": 0.38, "isotope": "17O", "quadrupole_coupling_size_MHz": 5.47, "highest_NQR_line_MHz": 1.6}, "O10": {"Vzz_1e21_V_per_m2": -5.81, "asymmetry": 0.83, "isotope": "17O", "quadrupole_coupling_size_MHz": 3.59, "highest_NQR_line_MHz": 0.977}, "O11": {"Vzz_1e21_V_per_m2": -5.3, "asymmetry": 0.87, "isotope": "17O", "quadrupole_coupling_size_MHz": 3.28, "highest_NQR_line_MHz": 0.887}, "O12": {"Vzz_1e21_V_per_m2": -2.45, "asymmetry": 0.4, "isotope": "17O", "quadrupole_coupling_size_MHz": 1.51, "highest_NQR_line_MHz": 0.441}}}, "structure": {"cell": {"a": 6.269, "b": 9.442, "c": 9.327}, "sites": [["Fe", "2a", 0, 0.0504, 0.0015], ["Fe", "2a", 0, 0.3209, 0.4916], ["Fe", "2b", 0.5, 0.0539, 1], ["Fe", "2b", 0.5, 0.3153, 0.4863], ["Fe", "4c", 0.2495, 0.1831, 0.7241], ["Fe", "4c", 0.257, 0.4443, 0.2073], ["B", "2a", 0, 0.3731, 0.941], ["B", "2b", 0.5, 0.3686, 0.9396], ["B", "4c", 0.2402, 0.1274, 0.2693], ["O", "2a", 0, 0.1356, 0.5779], ["O", "2a", 0, 0.2429, 0.8731], ["O", "2a", 0, 0.3833, 0.0867], ["O", "2a", 0, 0.4978, 0.8596], ["O", "2b", 0.5, 0.1375, 0.5861], ["O", "2b", 0.5, 0.2398, 0.8732], ["O", "2b", 0.5, 0.3756, 0.0854], ["O", "2b", 0.5, 0.5045, 0.3612], ["O", "4c", 0.2342, 0.1204, 0.124], ["O", "4c", 0.2346, 0.0054, 0.3502], ["O", "4c", 0.252, 0.2599, 0.3369], ["O", "4c", 0.2532, 0.3752, 0.6058]], "relaxed_in": "r²SCAN+U (U = 2.5 eV on Fe)", "starting_structure": "a calculated one from the Materials Project"}, "ground_state": {"method": "r²SCAN+U", "program": "dft", "energy_above_hull_meV_per_atom": 15, "magnetic_order": "antiferromagnetic", "kind_of_order_is_decided_in_this_method": false}, "notes_on_the_results": {"notes": ["By Löwdin's projections, B1's p orbital along the axis of Vzz holds 0.53 electrons, and the two across it 0.64 each on average; B2's p orbital along the axis of Vzz holds 0.53 electrons, and the two across it 0.64 each on average; B3's p orbital along the axis of Vzz holds 0.53 electrons, and the two across it 0.64 each on average. These counts move charge from anions to cations, so they compare only between sites with like neighbours, and to about 0.03 electron. In our tests an imbalance of under 0.2 electron followed the gradient poorly.", "Where the asymmetry is near 1, Vzz's sign and axis say little.", "The remaining notes are on the crystal's structure and ground state.", "Started from a learned potential's guess instead, DFT relaxes the crystal into another form, with space group Pc and 9.92 Å³ per atom, which is 12 meV per atom lower.", "The crystal lies 15 meV per atom above another structure of this formula, one from the Materials Project in space group P2_1/c, which starts out like this one and relaxes to a lower minimum.", "The electrons with a U may settle in several states, and this is the lowest that a search found in this cell."]}, "run_times": {"this_property": ["r²SCAN+U single point with electric field gradients (56 atoms, 72 k-points, spin-polarised): 5.4 min on 16 vCPUs (AMD EPYC).", "r²SCAN+U single point (56 atoms, 72 k-points, spin-polarised): 5.9 min on 16 vCPUs (AMD EPYC).", "Together these used 3.0 vCPU-hours."]}}